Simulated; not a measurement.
{"formula": "NaBiCl4", "space_group": "C2/c", "property": "refractive index and optical absorption", "method": {"name": "r²SCAN+rVV10 by independent particles, moved to HSE06's gap, without excitons, local fields, phonons or spin–orbit coupling", "program": "dft", "known_error": "In our tests on 54 crystals with direct gaps over 1.2 eV, it missed the refractive index measured below the gap by 3% on average, while Abbe numbers were about a quarter too high, and absorption near the edge was often only half the measured."}, "notes": ["If p, d or f levels of Bi form a band edge, spin–orbit coupling mixes them, which can shrink the spread between polarisations.", "The onsets share the error of HSE06's gap. In our tests on 56 compounds of Tl, Pb or Bi, HSE06 without spin–orbit coupling missed the measured gap by 0.5 eV on average, and was usually too wide.", "Coordinates of k are in the reciprocal axes of the conventional cell.", "The remaining notes are on the crystal's structure and ground state.", "Without spin–orbit coupling, the gap in r²SCAN+rVV10 of a compound of Pb, Bi or Po can be far wider than the real one, as it is in PbTe and Bi₂Te₃.", "With spin–orbit coupling a gap in r²SCAN+rVV10 is usually too narrow, so it needn't be nearer the real one than the gap without."], "caution": "Some of these results are doubtful; see the notes after them.", "values": {"refractive_index_at_long_wavelengths": 1.88, "electronic_permittivity": 3.53, "refractive_index_at_589_nm": 1.94, "refractive_index_at_589_nm_by_polarisation": {"along a": 1.92, "along b": 1.94, "perpendicular to the ab plane": 1.95}, "birefringence_at_long_wavelengths": 0.029, "birefringence_at_589_nm": 0.032, "abbe_number": 21, "onset_of_direct_absorption_at_1_per_μm_eV": 4.83, "onset_above_band_gap_eV": 0.01, "onset_of_direct_absorption_at_10_per_μm_eV": 4.9, "direct_absorption_at_589_nm_per_μm": 0, "efficiency_of_an_ideal_solar_cell_0.5_μm_thick_by_direct_absorption_percent": 0.0}, "structure": {"cell": {"a": 7.642, "b": 16.182, "c": 6.998, "beta": 124.63}, "sites": [["Na", "4e", 0, 0.0623, 0.25], ["Bi", "4e", 0, 0.8209, 0.25], ["Cl", "8f", 0.2337, 0.0666, 0.7352], ["Cl", "8f", 0.2361, 0.187, 0.2228]], "relaxed_in": "r²SCAN+rVV10", "starting_structure": "a calculated one from the Alexandria database"}, "ground_state": {"method": "r²SCAN+rVV10", "program": "dft", "energy_above_hull_meV_per_atom": 24, "magnetic_order": "none"}, "notes_on_the_results": {"notes": ["Every transition is moved up by 0.56 eV, which makes the least direct gap 4.83 eV, as in HSE06. That is also its band gap, to within 0.02 eV.", "The transition across r²SCAN+rVV10's least direct gap, at a point near k = (0.2, 1, −0.2), is allowed: its Kane energy 2|p|²/m is 1.04 eV, as a mean over polarisations.", "Some polarisation reaches 1 per μm at 4.83 eV, and at 5.01 eV all of them do, a spread of 0.17 eV. The first polarisation lies at 10° from c and the last nearly perpendicular to the bc plane, 84° apart.", "Up to 12 eV, the mean ε₂, smoothed by 0.1 eV, has peaks of 6.2 at 5.3 eV, 7.8 at 6.5 eV and 0.87 at 8.6 eV.", "Spin–orbit coupling, which is left out, narrows the least direct gap by 1.07 eV, and may move the onsets by as much.", "The remaining notes are on the crystal's structure and ground state.", "The crystal lies 24 meV per atom above another structure of this formula, one from our own calculations in space group P-1."]}, "run_times": {"this_property": ["HSE06 single point with band energies (12 atoms, 20 k-points, bands at 6 k-points): 17 s on 16 vCPUs (Intel Xeon).", "r²SCAN+rVV10 single point with independent-particle optics (12 atoms, 48 k-points, 24-point k-mesh for the optics, 115 bands, k·p interpolation between the k-points): 69 s on 4 vCPUs (Intel Xeon).", "r²SCAN+rVV10 single point with independent-particle optics (12 atoms, 48 k-points, 1 k-point for the optics, 31 empty bands): 46 s on 4 vCPUs (Intel Xeon).", "Together these used 12 vCPU-minutes."]}}